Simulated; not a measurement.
{"series": "interstitial H in a stack of Si₂N₂O on Si(001), by its depth at interface 1, Si(001) under Si₂N₂O", "what_changes": "its depth, and with it the local bonds and strain, and the potential of any built-in field, which in a glass is an accident of this small cell", "about": "These values are gathered from the members' own records, and the series may have further members that aren't given here. A pair of members is compared in the methods that have both. The methods disagree on it if two put it in opposite orders, each by more than any stated margin, and it's otherwise too close to tell if one is within that margin. Signs are counted likewise. A percentage is null where the mean size is within the margin. Agreement between methods doesn't show that they're right.", "quantities": [{"quantity": "the formation energy of charge 0, in eV, with atoms exchanged with their elements"}, {"quantity": "the level +1/0, in eV over the valence edge of Si", "methods_and_checks": ["Plane-wave PAW DFT, with waves that fade out about a cutoff of 510 eV and end at 561, the one k-point (¼, ¼, ¼) and 0.01 eV of Gaussian smearing. The meta-GGA r²SCAN and the screened hybrid HSE06 each relaxed all the atoms, at a fixed lattice. Each cell is a periodic stack of 200 to 350 atoms or so, and a charge's images are corrected for in a model of layered dielectrics. Each charge has the lowest form that a search found near that site with the charge kept at the defect. Where a level lies outside the stack's gap, one of its charges is only metastable, and may lie several eV over a form that gives its carrier to the bands. A layer's band edges are calculated apart, in the same functional on a k-mesh, and lined up by the potential at its inner atoms. They are the bulk material's, and lack a thin layer's confinement, though a monolayer's are those of the lone sheet. A crystal's have r²SCAN's shift from spin–orbit coupling, which nothing else has, and a glass's lie in the tails of its bands. Against 10 measured levels of dangling bonds at Si and SiC under SiO₂, HSE06 was 0.58 eV off on average (28% of the gap). That failed our check, as it did no better between like cases than predicting no change. On Si its +1/0 levels were on average 0.31 eV too low (28%), and its 0/−1 levels 0.13 eV too high (12%). On SiC those of a C adatom over a second-layer C, which may not be the measured centre, were 2.01 eV too high (62%). Against 46 measured levels of main-group defects in bulk crystals, placed in the middle of such stacks' channels, HSE06 gave a value for 43, and was 0.13 eV off on average (7% of the gap). That missed our marks, but beat predicting no change between like cases. Against 24 measured levels of transition metals placed likewise, HSE06 was 0.18 eV off on average (13% of the gap). That passed our check. Against 9 measured levels in insulators, which are less surely assigned, HSE06 gave a value for 7, and was 0.54 eV off on average (8% of the insulator's calculated gap), mostly too low. That missed our marks, but beat predicting no change between like cases. Against 36 measured valence offsets at insulators, HSE06 was 0.73 eV off on average (36% of their size), mostly too low. That missed our marks, but beat predicting no change between like cases. HSE06's isotropic hyperfine couplings were a median of 22% from 9 measured ones. That missed our marks, but beat predicting no change between like cases."], "members": [{"member": "in charge +1, 8.2 Å into the Si from interface 1, Si(001) under Si₂N₂O; in charge 0, 8.4 Å into the Si from interface 1, Si(001) under Si₂N₂O (started beside Si65)", "note": "In HSE06 these two charges are never the lowest together.", "HSE06": 0.98, "HISS": 1.24, "TASK": 0.76, "r²SCAN": 0.66}, {"member": "in charge +1, 0.4 Å into the Si from interface 1, Si(001) under Si₂N₂O; in charge 0, 2.7 Å into the Si from interface 1, Si(001) under Si₂N₂O (started beside Si112)", "note": "In HSE06 these two charges are never the lowest together."}, {"member": "in charge +1, 1.7 Å into the Si from interface 1, Si(001) under Si₂N₂O; in charge 0, 1.0 Å into the Si from interface 1, Si(001) under Si₂N₂O (started beside Si97)", "note": "In HSE06 these two charges are never the lowest together. "}, {"member": "in charge +1, 0.7 Å into the Si from interface 1, Si(001) under Si₂N₂O; in charge 0, 0.5 Å into the Si from interface 1, Si(001) under Si₂N₂O (started beside N134)", "note": "In HSE06 these two charges are never the lowest together. In HSE06 these atoms have left their sites in the clean stack, by up to 1.5 Å: in charge +1, Si113. The energies and levels of such a charge include that rearrangement. A cell of twice the area moves HSE06's energy of charge −1 by -0.18 eV, so the values aren't converged to better than that.", "HSE06": 1.05, "HISS": 1.26, "TASK": 0.71, "r²SCAN": 0.63}, {"member": "in charge +1, 0.7 Å into the Si from interface 1, Si(001) under Si₂N₂O; in charge 0, 0.5 Å into the Si from interface 1, Si(001) under Si₂N₂O (started beside N159)", "note": "In HSE06 these two charges are never the lowest together. In HSE06 these atoms have left their sites in the clean stack, by up to 1.5 Å: in charge +1, Si113. The energies and levels of such a charge include that rearrangement. A cell of twice the area moves HSE06's energy of charge −1 by -0.18 eV, so the values aren't converged to better than that.", "HSE06": 1.05, "HISS": 1.26, "TASK": 0.71, "r²SCAN": 0.63}, {"member": "in charge +1, 0.8 Å into the amorphous Si₂N₂O from interface 1, Si(001) under Si₂N₂O; in charge 0, 0.8 Å into the amorphous Si₂N₂O from interface 1, Si(001) under Si₂N₂O (started beside N128)", "note": "In HSE06 these atoms have left their sites in the clean stack, by up to 1.6 Å: in charge +1 and 0, N128. The energies and levels of such a charge include that rearrangement.", "HSE06": 0.65, "HISS": 0.83, "TASK": 0.47, "r²SCAN": 0.4}, {"member": "in charge +1, 3.1 Å into the amorphous Si₂N₂O from interface 1, Si(001) under Si₂N₂O; in charge 0, 4.5 Å into the amorphous Si₂N₂O from interface 2, Si(001) under Si₂N₂O (started beside N153)", "note": "In HSE06 these two charges are never the lowest together. Its own record counts from the other face of Si, whose edge differs by -0.06 eV in HSE06. In HSE06's charge −1 the defect's rebonding has left Si209 short of a bond, about 4 Å away and 3.1 Å into the amorphous Si₂N₂O from interface 2, Si(001) under Si₂N₂O. A carrier on such an atom counts as staying at the defect, but the place given and the model of the images don't follow it there. In HSE06's charge −1 the H is no atom or hydride, but still a proton on an anion, and each electron beyond charge +1 lies on the stack's own atoms beside it.", "HSE06": 3.97, "HISS": 4.22, "TASK": 3.87, "r²SCAN": 3.52}]}, {"quantity": "the formation energy of charge +1, in eV, with atoms exchanged with their elements and the Fermi level at the valence edge of Si"}, {"quantity": "the level 0/−1, in eV over the valence edge of Si", "methods_and_checks": ["Plane-wave PAW DFT, with waves that fade out about a cutoff of 510 eV and end at 561, the one k-point (¼, ¼, ¼) and 0.01 eV of Gaussian smearing. The meta-GGA r²SCAN and the screened hybrid HSE06 each relaxed all the atoms, at a fixed lattice. Each cell is a periodic stack of 200 to 350 atoms or so, and a charge's images are corrected for in a model of layered dielectrics. Each charge has the lowest form that a search found near that site with the charge kept at the defect. Where a level lies outside the stack's gap, one of its charges is only metastable, and may lie several eV over a form that gives its carrier to the bands. A layer's band edges are calculated apart, in the same functional on a k-mesh, and lined up by the potential at its inner atoms. They are the bulk material's, and lack a thin layer's confinement, though a monolayer's are those of the lone sheet. A crystal's have r²SCAN's shift from spin–orbit coupling, which nothing else has, and a glass's lie in the tails of its bands. Against 10 measured levels of dangling bonds at Si and SiC under SiO₂, HSE06 was 0.58 eV off on average (28% of the gap). That failed our check, as it did no better between like cases than predicting no change. On Si its +1/0 levels were on average 0.31 eV too low (28%), and its 0/−1 levels 0.13 eV too high (12%). On SiC those of a C adatom over a second-layer C, which may not be the measured centre, were 2.01 eV too high (62%). Against 46 measured levels of main-group defects in bulk crystals, placed in the middle of such stacks' channels, HSE06 gave a value for 43, and was 0.13 eV off on average (7% of the gap). That missed our marks, but beat predicting no change between like cases. Against 24 measured levels of transition metals placed likewise, HSE06 was 0.18 eV off on average (13% of the gap). That passed our check. Against 9 measured levels in insulators, which are less surely assigned, HSE06 gave a value for 7, and was 0.54 eV off on average (8% of the insulator's calculated gap), mostly too low. That missed our marks, but beat predicting no change between like cases. Against 36 measured valence offsets at insulators, HSE06 was 0.73 eV off on average (36% of their size), mostly too low. That missed our marks, but beat predicting no change between like cases. HSE06's isotropic hyperfine couplings were a median of 22% from 9 measured ones. That missed our marks, but beat predicting no change between like cases."], "members": [{"member": "in charge 0, 8.4 Å into the Si from interface 1, Si(001) under Si₂N₂O; in charge −1, 8.0 Å into the Si from interface 1, Si(001) under Si₂N₂O (started beside Si65)", "note": "In HSE06 these two charges are never the lowest together.", "TASK": 0.57, "r²SCAN": 0.54}, {"member": "in charge 0, 2.7 Å into the Si from interface 1, Si(001) under Si₂N₂O; in charge −1, 2.2 Å into the Si from interface 1, Si(001) under Si₂N₂O (started beside Si112)", "note": "In HSE06 these two charges are never the lowest together.", "HSE06": 0.66, "HISS": 0.97, "TASK": 0.44, "r²SCAN": 0.47}, {"member": "in charge 0, 1.0 Å into the Si from interface 1, Si(001) under Si₂N₂O; in charge −1, 2.2 Å into the Si from interface 1, Si(001) under Si₂N₂O (started beside Si97)", "note": "In HSE06 these two charges are never the lowest together. ", "HSE06": 0.85, "HISS": 1.21, "TASK": 0.61, "r²SCAN": 0.61}, {"member": "in charge 0, 0.5 Å into the Si from interface 1, Si(001) under Si₂N₂O; in charge −1, 1.3 Å into the Si from interface 1, Si(001) under Si₂N₂O (started beside N159)", "note": "In HSE06 these two charges are never the lowest together. In HSE06 these atoms have left their sites in the clean stack, by up to 1.5 Å: in charge +1, Si113. The energies and levels of such a charge include that rearrangement. A cell of twice the area moves HSE06's energy of charge −1 by -0.18 eV, so the values aren't converged to better than that.", "HSE06": 0.48, "HISS": 0.71, "TASK": 0.16, "r²SCAN": 0.27}, {"member": "in charge 0, 0.5 Å into the Si from interface 1, Si(001) under Si₂N₂O; in charge −1, 1.3 Å into the Si from interface 1, Si(001) under Si₂N₂O (started beside N134)", "note": "In HSE06 these two charges are never the lowest together. In HSE06 these atoms have left their sites in the clean stack, by up to 1.5 Å: in charge +1, Si113. The energies and levels of such a charge include that rearrangement. A cell of twice the area moves HSE06's energy of charge −1 by -0.18 eV, so the values aren't converged to better than that.", "HSE06": 0.48, "HISS": 0.71, "TASK": 0.16, "r²SCAN": 0.27}, {"member": "in charge 0, 0.8 Å into the amorphous Si₂N₂O from interface 1, Si(001) under Si₂N₂O; in charge −1, 0.6 Å into the amorphous Si₂N₂O from interface 1, Si(001) under Si₂N₂O (started beside N128)", "note": "In HSE06 these atoms have left their sites in the clean stack, by up to 1.6 Å: in charge +1 and 0, N128. The energies and levels of such a charge include that rearrangement.", "HSE06": 0.93, "HISS": 1.11, "TASK": 0.62, "r²SCAN": 0.67}, {"member": "in charge 0, 4.5 Å into the amorphous Si₂N₂O from interface 2, Si(001) under Si₂N₂O; in charge −1, 3.9 Å into the amorphous Si₂N₂O from interface 1, Si(001) under Si₂N₂O (started beside N153)", "note": "In HSE06 these two charges are never the lowest together. Its own record counts from the other face of Si, whose edge differs by -0.06 eV in HSE06. In HSE06's charge −1 the defect's rebonding has left Si209 short of a bond, about 4 Å away and 3.1 Å into the amorphous Si₂N₂O from interface 2, Si(001) under Si₂N₂O. A carrier on such an atom counts as staying at the defect, but the place given and the model of the images don't follow it there. In HSE06's charge −1 the H is no atom or hydride, but still a proton on an anion, and each electron beyond charge +1 lies on the stack's own atoms beside it.", "HSE06": -0.71, "HISS": -0.53, "TASK": -1.03, "r²SCAN": -0.92}]}, {"quantity": "the level +1/−1, in eV over the valence edge of Si", "methods_and_checks": ["Plane-wave PAW DFT, with waves that fade out about a cutoff of 510 eV and end at 561, the one k-point (¼, ¼, ¼) and 0.01 eV of Gaussian smearing. The meta-GGA r²SCAN and the screened hybrid HSE06 each relaxed all the atoms, at a fixed lattice. Each cell is a periodic stack of 200 to 350 atoms or so, and a charge's images are corrected for in a model of layered dielectrics. Each charge has the lowest form that a search found near that site with the charge kept at the defect. Where a level lies outside the stack's gap, one of its charges is only metastable, and may lie several eV over a form that gives its carrier to the bands. A layer's band edges are calculated apart, in the same functional on a k-mesh, and lined up by the potential at its inner atoms. They are the bulk material's, and lack a thin layer's confinement, though a monolayer's are those of the lone sheet. A crystal's have r²SCAN's shift from spin–orbit coupling, which nothing else has, and a glass's lie in the tails of its bands. Against 10 measured levels of dangling bonds at Si and SiC under SiO₂, HSE06 was 0.58 eV off on average (28% of the gap). That failed our check, as it did no better between like cases than predicting no change. On Si its +1/0 levels were on average 0.31 eV too low (28%), and its 0/−1 levels 0.13 eV too high (12%). On SiC those of a C adatom over a second-layer C, which may not be the measured centre, were 2.01 eV too high (62%). Against 46 measured levels of main-group defects in bulk crystals, placed in the middle of such stacks' channels, HSE06 gave a value for 43, and was 0.13 eV off on average (7% of the gap). That missed our marks, but beat predicting no change between like cases. Against 24 measured levels of transition metals placed likewise, HSE06 was 0.18 eV off on average (13% of the gap). That passed our check. Against 9 measured levels in insulators, which are less surely assigned, HSE06 gave a value for 7, and was 0.54 eV off on average (8% of the insulator's calculated gap), mostly too low. That missed our marks, but beat predicting no change between like cases. Against 36 measured valence offsets at insulators, HSE06 was 0.73 eV off on average (36% of their size), mostly too low. That missed our marks, but beat predicting no change between like cases. HSE06's isotropic hyperfine couplings were a median of 22% from 9 measured ones. That missed our marks, but beat predicting no change between like cases."], "members": [{"member": "in charge +1, 8.2 Å into the Si from interface 1, Si(001) under Si₂N₂O; in charge −1, 8.0 Å into the Si from interface 1, Si(001) under Si₂N₂O (started beside Si65)", "HSE06": 0.84, "HISS": 1.11, "TASK": 0.66, "r²SCAN": 0.6}, {"member": "in charge +1, 1.7 Å into the Si from interface 1, Si(001) under Si₂N₂O; in charge −1, 2.2 Å into the Si from interface 1, Si(001) under Si₂N₂O (started beside Si97)"}, {"member": "in charge +1, 0.4 Å into the Si from interface 1, Si(001) under Si₂N₂O; in charge −1, 2.2 Å into the Si from interface 1, Si(001) under Si₂N₂O (started beside Si112)"}, {"member": "in charge +1, 0.7 Å into the Si from interface 1, Si(001) under Si₂N₂O; in charge −1, 1.3 Å into the Si from interface 1, Si(001) under Si₂N₂O (started beside N159)", "note": "In HSE06 these atoms have left their sites in the clean stack, by up to 1.5 Å: in charge +1, Si113. The energies and levels of such a charge include that rearrangement. A cell of twice the area moves HSE06's energy of charge −1 by -0.18 eV, so the values aren't converged to better than that.", "HSE06": 0.77, "HISS": 0.98, "TASK": 0.44, "r²SCAN": 0.45}, {"member": "in charge +1, 0.7 Å into the Si from interface 1, Si(001) under Si₂N₂O; in charge −1, 1.3 Å into the Si from interface 1, Si(001) under Si₂N₂O (started beside N134)", "note": "In HSE06 these atoms have left their sites in the clean stack, by up to 1.5 Å: in charge +1, Si113. The energies and levels of such a charge include that rearrangement. A cell of twice the area moves HSE06's energy of charge −1 by -0.18 eV, so the values aren't converged to better than that.", "HSE06": 0.77, "HISS": 0.98, "TASK": 0.43, "r²SCAN": 0.45}, {"member": "in charge +1, 3.1 Å into the amorphous Si₂N₂O from interface 1, Si(001) under Si₂N₂O; in charge −1, 3.9 Å into the amorphous Si₂N₂O from interface 1, Si(001) under Si₂N₂O (started beside N153)", "note": "Its own record counts from the other face of Si, whose edge differs by -0.06 eV in HSE06. In HSE06's charge −1 the defect's rebonding has left Si209 short of a bond, about 4 Å away and 3.1 Å into the amorphous Si₂N₂O from interface 2, Si(001) under Si₂N₂O. A carrier on such an atom counts as staying at the defect, but the place given and the model of the images don't follow it there. In HSE06's charge −1 the H is no atom or hydride, but still a proton on an anion, and each electron beyond charge +1 lies on the stack's own atoms beside it.", "HISS": 1.85, "TASK": 1.42, "r²SCAN": 1.3}]}, {"quantity": "the formation energy of charge −1, in eV, with atoms exchanged with their elements and the Fermi level at the valence edge of Si"}]}